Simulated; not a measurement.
{"formula": "Fe2Al", "space_group": "I4/mmm", "property": "magnetic moments under pressure", "method": {"name": "r²SCAN, from cells of slightly less and more volume with the shape and atoms relaxed, at 0 K", "program": "dft", "known_error": "In our tests of r²SCAN on three strongly magnetic metals, the net moment's fall with pressure was within 12% of the measured one in two of them, but three times too small in YFe₂, and in 29 crystals whose d ln m/d ln V was 1 or more, another meta-GGA found no magnetic order in half, and typically differed by a factor of two in the rest."}, "notes": ["The remaining notes are on the crystal's structure and ground state.", "r²SCAN puts the magnetic metals Cr, Fe and Co too low in energy beside many of their compounds, so one that has been made can seem unstable, most of all where that element is among its competing phases.", "r²SCAN can give a metal moments that are too large, or that the real one lacks, and can choose the wrong order."], "structure": {"cell": {"a": 3.019, "c": 8.164}, "sites": [["Fe", "4e", 0, 0, 0.3253], ["Al", "2a", 0, 0, 0]], "relaxed_in": "r²SCAN", "starting_structure": "a calculated one from the Alexandria database"}, "values": {"log_moment_slope_with_log_volume": 0.63, "hydrostatic_bulk_modulus_GPa": 150}, "ground_state": {"method": "r²SCAN", "program": "dft", "energy_above_hull_meV_per_atom": 27, "magnetic_order": "ferromagnetic"}, "notes_on_the_results": {"notes": ["With 2% less and more volume (steps of 0.02 in ln V), and the shape and atoms relaxed, in the same magnetic order, the pressure changes by +3.15 and −2.83 GPa, which is a bulk modulus of 150 GPa. Each 1% of volume changes a by 0.34% and c by 0.32%.", "The integral of the spin density's size, which is 1.89 μB per atom, changes by −1.23% when squeezed and by +1.29% when stretched, so d ln m/d ln V is 0.63. The net moment changes by −0.051 and +0.057 μB per formula unit.", "The remaining notes are on the crystal's structure and ground state.", "The crystal lies 27 meV per atom above another structure of this formula, one from Alexandria in space group P-3m1."]}, "run_times": {"this_property": ["r²SCAN relaxation in a fixed cell, 5 runs (3 atoms, 6,561 k-points, spin-polarised): from 7 s (1 step) to 14 s (3 steps) on 16 vCPUs (AMD EPYC), summing to 55 s."]}}